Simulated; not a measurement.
{"material": "amorphous Zr₆₇B₁₉La₁₄", "nominal_atomic_percent": {"B": 19.0, "La": 14.0, "Zr": 67.0}, "how_its_cells_were_made": "The learned potential PET-MAD-S 1.6 cooled 6 melts of about 100 atoms (starting temperature 4000 to 4500 K) at 110 to 120 K/ps, with its pressure corrected to DFT's, to 45% of their starting temperature, and then to 300 K in a few ps. VASP, in r²SCAN at one k-point, without spin, then relaxed each glass's atoms and volume at 0 K. So fast a quench leaves more disorder than a real glass has, and the composition may really crystallise or unmix.", "cell": "Number 6 of 6. One cell's values scatter about the glass's.", "atoms_in_the_cell": {"B": 20, "La": 14, "Zr": 69}, "structure": {"method": "A learned potential's quench, relaxed in r²SCAN by VASP.", "cubic_cell_side_angstrom": 13.052, "positions_angstrom": {"B": [[6.91, 10.01, 7.22], [0.16, 8.9, 7.34], [9.85, 5.76, 5.54], [4.73, 2.7, 4.36], [2.61, 9.83, 11.3], [4.13, 12.16, 7.53], [6.02, 9.53, 11.53], [8.44, 11.37, 2.82], [5.16, 10.76, 4.33], [8.37, 1.72, 10.61], [6.69, 8.57, 6.41], [12.14, 3.06, 7.34], [9.7, 1.92, 4.57], [3.54, 0.52, 11.79], [5.42, 4.43, 7.27], [7.98, 0.84, 9.12], [6.53, 10.94, 10.62], [6.43, 2.54, 4.87], [6.8, 3.57, 6.38], [9.68, 6.6, 7.08]], "La": [[12.28, 4.27, 0.45], [11.89, 10.84, 11.63], [12.65, 4.02, 9.92], [0.0, 0.52, 8.77], [2.53, 3.22, 2.13], [2.73, 4.73, 5.3], [0.27, 5.78, 7.29], [3.2, 6.94, 2.72], [13.04, 7.36, 2.57], [12.05, 4.14, 4.38], [12.97, 10.8, 2.55], [9.57, 11.85, 7.36], [11.33, 7.33, 9.63], [4.01, 7.06, 7.54]], "Zr": [[5.51, 4.88, 4.75], [6.11, 0.55, 10.84], [1.55, 8.69, 9.45], [8.83, 9.26, 10.9], [1.6, 8.7, 5.54], [8.32, 7.54, 4.78], [2.3, 12.65, 5.91], [2.39, 12.91, 1.03], [2.12, 9.61, 0.55], [4.98, 5.45, 0.23], [7.86, 0.8, 3.31], [4.79, 2.14, 6.73], [11.8, 10.18, 8.79], [0.44, 7.57, 12.07], [9.0, 8.87, 7.52], [2.23, 5.57, 13.04], [4.07, 3.19, 11.41], [5.07, 1.17, 0.49], [1.74, 10.93, 7.91], [5.52, 12.9, 5.38], [10.03, 6.55, 12.63], [4.21, 10.58, 9.59], [10.37, 12.54, 4.08], [5.33, 8.84, 1.03], [5.94, 11.6, 2.29], [2.33, 5.75, 10.28], [6.13, 3.14, 2.35], [4.44, 11.31, 12.41], [0.54, 0.83, 3.63], [5.52, 5.45, 9.83], [10.13, 6.46, 2.86], [8.97, 4.11, 1.09], [12.79, 0.45, 0.63], [10.28, 9.72, 3.72], [7.06, 6.15, 2.27], [8.15, 9.01, 1.97], [9.93, 4.14, 7.26], [3.09, 3.7, 8.5], [12.52, 10.94, 5.85], [3.74, 0.72, 3.51], [10.0, 11.99, 1.12], [1.56, 1.94, 11.7], [7.28, 6.03, 6.94], [3.03, 10.66, 3.45], [5.4, 8.36, 4.25], [6.43, 8.71, 9.2], [7.45, 11.07, 12.92], [3.32, 0.6, 9.24], [8.07, 1.42, 6.45], [6.48, 12.08, 8.27], [7.08, 3.09, 8.86], [4.54, 10.05, 6.56], [8.19, 1.22, 0.06], [8.88, 12.31, 10.64], [11.41, 7.79, 5.86], [1.27, 2.46, 6.24], [10.19, 1.79, 8.89], [7.47, 10.67, 4.97], [8.46, 3.97, 4.35], [9.59, 3.92, 10.96], [1.64, 11.98, 11.19], [10.62, 1.9, 2.36], [4.01, 7.94, 11.58], [10.81, 8.99, 0.48], [7.14, 7.13, 12.25], [8.54, 6.31, 9.48], [11.54, 1.26, 5.97], [11.06, 1.47, 11.8], [6.94, 3.71, 12.03]]}}, "density": {"method": "The volume that VASP's r²SCAN gave after the learned potential's quench.", "known_error": "Against 31 measured amorphous metals it was 3% high on average, and its root-mean-square error in a change was 9%.", "g_per_cm3": 6.32}, "resistivity": {"method": "Calculated by the Kubo–Greenwood formula, in r²SCAN without spin, by our plane-wave PAW DFT code, at 500 eV on a shifted 3×3×3 mesh. The formula's delta function is broadened to a half-width of 0.1 eV at 1/e of its height. The conductivity is averaged over the axes. The structure is VASP's relaxed one, with no thermal motion, so the temperature enters only by the Fermi function. Spin–orbit coupling, localisation beyond the cell, and a real sample's impurities, voids and surfaces are left out.", "known_error": "It narrowly missed our bar on 93 measured amorphous metals with under 40% of Mn, Fe and Co. It was about 10% low on average, and the root-mean-square error of the logarithm was 26% (32% among films), against 53% for one constant. By a split made afterwards, the 71 that are based on transition metals give 21% against 28%, with 83% of clearly different pairs in the right order, where our bar is 85%. All ten that measure over 300 µΩ cm came out at 0.4 to 0.7 of that. Only one of the 93 held nitrogen, and none was a boride or phosphide of an early transition metal.", "cautions": ["Some of these results are doubtful; see the notes after them."], "at_300_k_microohm_cm": 190.0, "at_other_broadenings_microohm_cm": {"0.05 eV": 203.0, "0.2 eV": 175.0, "0.4 eV": 162.0}, "notes_on_the_results": {"cautions": ["In this cell, the program found no broadening at which the conductivity is level at 300 K.", "Among the checked alloys that were calculated at 100 to 200 µΩ cm, one constant did as well as this method (22%), so a small difference from another such alloy may not be real."]}}, "density_of_states": {"method": "Our sums over the same levels, in r²SCAN without spin, by our plane-wave PAW DFT code, each broadened by exp(−x²/s²) with s = 0.15 eV, and counting both spins.", "known_error": "It wasn't checked against measurements. A measured Sommerfeld coefficient is larger than the bare one, by the electrons' coupling to vibrations and spins.", "at_the_fermi_level_per_ev_and_atom": 0.9}, "run_times": ["r²SCAN ground state and Kubo–Greenwood sums in our DFT code (103 atoms): 422 s on 16 vCPUs (AMD EPYC)."]}